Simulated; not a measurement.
{"formula": "HfZrO4", "space_group": "Cmmm", "property": "a dopant's or impurity's charge states, levels and formation energy", "of": {"defect": "P on Hf's site"}, "series": ["Guests on Hf's site in HfZrO4 (Cmmm)", "P on Hf's site in different crystals"], "results": {"r²SCAN": {"method": {"name": "r²SCAN supercell at one k-point, searched from several starting structures in PBEsol, corrected for its size, and set against HSE06's band edges, with the energies of the states that are stable or nearly so from a larger supercell of 144 atoms", "program": "VASP 6.6.1 for the supercells and the alignment of the band edges, and our DFT code for the host's permittivities, gap in HSE06 and competing phases, with our own scripts for the search, the relaxations and the size correction", "known_error": "As it's run here, 16 levels of single donors were 0.12 eV from measured ones on average, or 39% of their mean depth. It gave no value for 4 more, which may be the harder ones. The tests of the method as it's run here weren't blind: the calculation, and our rules for which values count, were refined after results on those cases had been seen, though nothing was fitted to them. With earlier builds and no larger supercell, a blind test missed our pass mark on 20 donors, whose depths were 0.15 eV from measured ones on average (75% of the mean depth). Formation energies were checked only for 8 interstitial 3d metals in Si, and were 0.43 eV (16%) from measured ones on average, and mostly too low.", "formation_energies": "They are VASP's, all lowered by 0.30 eV, which is our DFT code's difference from it on single points at a charge of +1, each with its own elements. That is because VASP's PAW files here are lighter. At a charge of −1 the shifted energy still lies about 0.12 eV below our DFT code's. The codes' difference can change with the guest's valence and bonds, so at another charge most of that shift may not apply."}, "values": {"host_band_gap_in_HSE06_eV": 5.3, "stable_charges": [1, -1], "transition_levels": [{"charges": "+1/-1", "above_valence_band_eV": 3.39, "below_conduction_band_eV": 1.91}], "formation_energy_with_fermi_level_at_valence_band_top_eV": {"+1": -0.2, "0": 3.65, "-1": 6.58}, "formation_energy_with_fermi_level_in_mid_gap_eV": 2.44, "growth_for_these_energies": {"favours_the_defect": "most", "chemical_potentials_from_elements_at_0_K_eV": {"P": 0.0, "Hf": -4.33}, "in_equilibrium_with": ["the phases into which the crystal would decompose, in its place", "elemental P", "solid Hf₂O(PO₄)₂ from the Materials Project", "solid HfO₂ from the Materials Project"]}}, "bader_charges": {"method": "Bader's partition of r²SCAN's density in our DFT code, on VASP's structures and spins, in units of e. They are usually much smaller than formal charges.", "by_the_cell's_charge": {"+1": {"guest": 3.83, "atom_that_it_replaces": 2.75, "nearest_neighbours": [{"element": "O", "count": 4, "mean_charge": -1.53, "in_the_perfect_crystal": -1.37}]}, "−1": {"guest": 2.3, "atom_that_it_replaces": 2.75, "nearest_neighbours": [{"element": "O", "count": 3, "mean_charge": -1.49, "in_the_perfect_crystal": -1.37}]}}}, "second_code": {"method": "Our DFT code repeated the stable states in r²SCAN as single points on VASP's structures and spins, with its own PAW files and its own energies of the elements. It then searched each for a lower electronic state, with the spin free and the atoms held. The structures, the band edges, any change in a larger supercell and any hydrogen-like estimate are taken from the first calculation, so those aren't checked.", "levels_above_valence_band": {"(+1/−1)": {"VASP_eV": 3.39, "dft_eV": 3.45, "difference_as_percent_of_the_gap": 1.1}}, "formation_energy_from_the_elements_in_mid_gap": {"VASP_eV": 7.08, "dft_eV": 6.78, "difference_as_percent": -4.3}, "search_by_charge": {"+1": "It found no state more than 0.05 eV lower.", "−1": "It found no state more than 0.05 eV lower."}}}, "HSE06": {"method": {"name": "HSE06 supercell at one k-point, with the atoms relaxed from where r²SCAN left them after a search in PBEsol, and corrected for its size, with r²SCAN's changes of energy in a larger supercell of 144 atoms", "program": "Our DFT code, after the semilocal runs in VASP 6.6.1, with our own scripts for the search, the relaxations and the size correction", "known_error": "As it's run here, 19 levels of single donors were 0.10 eV from measured ones on average, or 32% of their mean depth. It gave no value for 1 more, which may be the harder ones. The tests of the method as it's run here weren't blind: the calculation, and our rules for which values count, were refined after results on those cases had been seen, though nothing was fitted to them. With an earlier build of VASP, no larger supercell and the atoms held, a blind test missed our pass mark on 20 donors, whose depths were 0.13 eV from measured ones on average (59% of the mean depth)."}, "values": {"host_band_gap_eV": 5.36, "stable_charges": [1, -1], "transition_levels": [{"charges": "+1/-1", "above_valence_band_eV": 3.54, "below_conduction_band_eV": 1.82}]}}, "DD-RSH-CAM": {"method": {"name": "DD-RSH-CAM supercell at one k-point, with the atoms relaxed from where r²SCAN left them after a search in PBEsol, and corrected for its size, with r²SCAN's changes of energy in a larger supercell of 144 atoms", "program": "Our DFT code, after the semilocal runs in VASP 6.6.1, with our own scripts for the search, the relaxations and the size correction", "known_error": "As it's run here, 20 levels of single donors were 0.15 eV from measured ones on average, or 50% of their mean depth, and mostly too deep. The tests of the method as it's run here weren't blind: the calculation, and our rules for which values count, were refined after results on those cases had been seen, though nothing was fitted to them. With an earlier build of VASP, no larger supercell and the atoms held, a blind test missed our pass mark on 17 donors, whose depths were 0.19 eV from measured ones on average (79% of the mean depth)."}, "values": {"host_band_gap_eV": 6.52, "stable_charges": [1, -1], "transition_levels": [{"charges": "+1/-1", "above_valence_band_eV": 4.4, "below_conduction_band_eV": 2.12}]}}}, "formation_energy_from_the_elements_in_mid_gap": {"about": "The guest comes from its element at 0 K, and any atom that it replaces returns to its own, so no compound limits their chemical potentials. The Fermi level is in the middle of HSE06's gap, and each method has its own lowest charge there. The elements have r²SCAN's structures and magnetic orders in each method, but for weak moments and moves worth under 0.05 eV, and any change that r²SCAN found in a larger supercell is added in each. Unless it's noted otherwise, the r²SCAN and rev-vdW-DF2 values are VASP's, shifted by our DFT code's difference from it on single points in r²SCAN. The HSE06 value comes from the same code and supercells as its levels, with no dispersion forces. The rev-vdW-DF2 value comes from single points in VASP on r²SCAN's structures and spins, at each charge within 0.5 eV of the lowest in r²SCAN. HSE06's and rev-vdW-DF2's formation energies haven't been checked against measurements. HSE06's value rests on elemental Hf, and a hybrid is poorly suited to a metal with partly filled d bands. The shift of VASP's values is 0.30 eV downwards.", "r²SCAN": {"program": "VASP, shifted towards our DFT code", "charge": 1, "energy_eV": 6.78}, "HSE06": {"program": "our DFT code", "charge": 1, "energy_eV": 6.46, "by_charge_with_fermi_level_at_valence_band_top_eV": {"+1": 3.78, "−1": 10.86}}, "rev-vdW-DF2": {"program": "VASP, shifted towards our DFT code", "charge": 1, "energy_eV": 6.64}, "agreement": {"on_the_sign": "they agree", "spread_eV": 0.32, "spread_as_percent_of_the_mean_size": 5}}, "explaining_quantities": {"about": "These are for the first supercell, and the charges that came out stable, except those whose energy is only an estimate. Each functional relaxes from the last one's structure, and stops once it's predicted to gain under 8 meV more (16 in r²SCAN, after its first step), so distances may be a few hundredths of an Å off its own minimum, or still the last one's. One k-point can split bonds that should be equal, by as much as 6% for a soft centre in a narrow gap, and so a splitting of that size doesn't show a real distortion. A guest's move off its site may be false too. Orbitals are Kohn–Sham ones at the supercell's one k-point, which misses the band edges, and count from that functional's own valence-band top with no correction for the cell's charge, so they aren't transition levels. The nearest atoms needn't all be bonded.", "host_band_edges_on_r²SCAN's_structure_with_the_mean_potentials_aligned": {"r²SCAN": {"valence_band_top_eV": 0.0, "conduction_band_bottom_eV": 4.17}, "HSE06": {"valence_band_top_eV": -0.7, "conduction_band_bottom_eV": 4.59}}, "host_static_permittivity_in_r²SCAN_principal_values": [27.3, 30.3, 32.2], "r²SCAN": {"moments_and_shares": "within VASP's atomic spheres", "nearest_atoms_of_the_replaced_atom_Å": {"O": [2.08, 2.08, 2.09, 2.09, 2.09, 2.09]}, "by_charge": {"+1": {"nearest_atoms_Å": {"O": [1.57, 1.57, 1.58, 1.58, 2.75, 2.91]}, "guest_off_its_site_Å": 0.66, "largest_move_of_a_host_atom_Å": 0.71, "the_cell's_moment_μB": 0, "highest_filled_orbital": {"eV": -0.11, "percent_on_the_guest": 0}, "lowest_empty_orbital": {"eV": 4.37, "percent_on_the_guest": 1}}, "-1": {"nearest_atoms_Å": {"O": [1.68, 1.7, 1.71, 2.61, 2.72, 2.73]}, "guest_off_its_site_Å": 0.54, "largest_move_of_a_host_atom_Å": 0.28, "the_cell's_moment_μB": 0, "highest_filled_orbital": {"eV": 1.58, "percent_on_the_guest": 38}, "lowest_empty_orbital": {"eV": 4.37, "percent_on_the_guest": 1}}}}, "HSE06": {"moments_and_shares": "Hirshfeld's and Voronoi's, in our DFT code", "nearest_atoms_of_the_replaced_atom_Å": {"O": [2.09, 2.09, 2.1, 2.1, 2.1, 2.1]}, "by_charge": {"+1": {"nearest_atoms_Å": {"O": [1.55, 1.56, 1.56, 1.57, 2.8, 2.93]}, "guest_off_its_site_Å": 0.68, "largest_move_of_a_host_atom_Å": 0.74, "the_cell's_moment_μB": 0, "highest_filled_orbital": {"eV": -0.11, "percent_on_the_guest": 0}, "lowest_empty_orbital": {"eV": 5.57, "percent_on_the_guest": 1}}, "-1": {"nearest_atoms_Å": {"O": [1.66, 1.68, 1.68, 2.66, 2.75, 2.75]}, "guest_off_its_site_Å": 0.56, "largest_move_of_a_host_atom_Å": 0.3, "the_cell's_moment_μB": 0, "highest_filled_orbital": {"eV": 1.92, "percent_on_the_guest": 44}, "lowest_empty_orbital": {"eV": 5.56, "percent_on_the_guest": 0}}}}, "DD-RSH-CAM": {"moments_and_shares": "Hirshfeld's and Voronoi's, in our DFT code", "nearest_atoms_of_the_replaced_atom_Å": {"O": [2.09, 2.09, 2.09, 2.09, 2.1, 2.1]}, "by_charge": {"+1": {"nearest_atoms_Å": {"O": [1.54, 1.54, 1.55, 1.56, 2.85, 2.97]}, "guest_off_its_site_Å": 0.7, "largest_move_of_a_host_atom_Å": 0.77, "the_cell's_moment_μB": 0, "highest_filled_orbital": {"eV": -0.09, "percent_on_the_guest": 0}, "lowest_empty_orbital": {"eV": 6.75, "percent_on_the_guest": 1}}, "-1": {"nearest_atoms_Å": {"O": [1.64, 1.66, 1.66, 2.72, 2.81, 2.81]}, "guest_off_its_site_Å": 0.59, "largest_move_of_a_host_atom_Å": 0.33, "the_cell's_moment_μB": 0, "highest_filled_orbital": {"eV": 2.21, "percent_on_the_guest": 47}, "lowest_empty_orbital": {"eV": 6.73, "percent_on_the_guest": 0}}}}}, "structure": {"host": {"relaxed_in": "r²SCAN", "relaxed_by": "our DFT code", "cell": {"a": 6.855, "b": 6.871, "c": 3.238}, "sites": [["Hf", "2a", 0, 0, 0], ["Zr", "2c", 0.5, 0, 0.5], ["O", "4g", 0.3043, 0, 0], ["O", "4j", 0, 0.1935, 0.5]], "starting_structure": "a calculated one from the Materials Project"}, "defect_in_r²SCAN": {"supercell_vectors_Å": [[6.855, -6.871, 0.0], [-6.855, -6.871, 0.0], [0.0, 0.0, -9.715]], "the_16_nearest_atoms_from_the_guest_by_charge_Å": {"+1": [["O", -0.44, -0.64, -1.36], ["O", 1.54, 0.21, -0.22], ["O", -0.44, 1.29, 0.8], ["O", -0.28, -1.04, 1.16], ["O", -2.72, 0.27, -0.32], ["O", -0.43, 1.82, -2.23], ["Hf", -0.49, 0.31, 3.0], ["O", 0.86, -3.16, -0.33], ["O", 1.59, 0.36, 2.87], ["Zr", 3.08, 0.29, 1.37], ["Hf", -0.5, 0.36, -3.44], ["Zr", -0.48, -3.24, 1.3], ["Zr", 2.99, 0.3, -1.99], ["O", -1.83, -3.12, -0.32], ["O", 2.97, -1.82, 1.3], ["Zr", -0.49, -3.24, -1.9]], "-1": [["O", -1.66, 0.0, 0.26], ["O", 0.15, 1.23, -1.17], ["O", 0.15, -1.24, -1.17], ["O", 2.58, 0.0, 0.41], ["O", 0.27, 1.47, 2.28], ["O", 0.27, -1.47, 2.28], ["Hf", 0.33, 0.0, -2.92], ["O", -1.78, 0.0, -2.85], ["Zr", -3.17, 0.0, -1.28], ["Hf", 0.36, 0.0, 3.56], ["O", -1.02, 3.46, 0.42], ["O", -1.02, -3.46, 0.42], ["Zr", -3.03, 0.0, 2.04], ["Zr", 0.32, 3.45, -1.18], ["Zr", 0.32, -3.45, -1.18], ["O", 2.4, 0.0, -2.8]]}}}, "notes": {"on all the methods": ["Charges from +1 to −1 were calculated, in a supercell of 72 atoms whose images lie 9.7 Å apart. There, at one mean-value k-point, away from Γ, VASP relaxed 51 defect structures with PBEsol, and then, with r²SCAN, the best at each charge that the defect held. A relaxation stops, often at its first step in the second functional, once it is predicted to gain under 4 meV more in the first or 8 meV in the second (16 after its first step), and that gain is counted. One that runs out of steps may have up to 50 meV left. The size correction (after Kumagai and Oba) uses a static permittivity of 27 to 32 by axis. Of the structures in PBEsol, 36 began from random distortions, at charges of +1, 0 and −1. Where PBEsol left other forms near the best there, the lowest few were relaxed in r²SCAN too. Last, two in PBEsol began from the best structure of a nearby charge. That stage, with its finds carried to nearby charges, lowered the first supercell's own state by 0.83 eV at +1.", "Only the nearest neighbours are listed, so longer bonds may be left out.", "Every value leaves out spin–orbit coupling, which in r²SCAN hardly changes the host's gap.", "The host was relaxed with its symmetry kept. On a coarser k-mesh that both codes took, VASP's gap with the supercell's PAW files differs from our DFT code's in HSE06 by −0.014 eV (−0.3%), and in DD-RSH-CAM by −0.007 eV (−0.1%).", "DD-RSH-CAM's share of exact exchange comes from the electronic permittivity in r²SCAN, and wasn't made self-consistent. Fitted to the screening in the random-phase approximation on r²SCAN's bands, its inverse range is 1.44 Å⁻¹.", "The search can still miss a lower structure. In 91 settled defects of a random sample, twelve further random starting structures at each charge that they held lowered the least energy at some Fermi level by over 0.1 eV in 11, in r²SCAN's first supercell. The median of those falls was 0.4 eV (17% of the gap), and the largest 1.9 eV. Counting unstable charges too, 27 of 424 states fell by over 0.1 eV. This record's values include no such further random structures.", "To scale any error here, 0.1 eV is 1.9% of this crystal's gap in HSE06. The tests and other runs of ours that the methods' notes cite mostly used earlier builds of the programs."], "on r²SCAN": ["Aligned by the mean electrostatic potential, HSE06's valence-band top lies 0.70 eV below r²SCAN's, and its conduction-band bottom 0.42 eV above r²SCAN's, whose gap is 4.17 eV with the supercell's settings. Unless it is said below, a deep level stays put while those edges move, so its depth changes by that edge's shift.", "With r²SCAN, VASP also relaxed the states that are stable or nearly so in a larger supercell, of 144 atoms whose images lie 13.7 Å apart, and corrected them likewise. That changed their energies by +0.07 eV at +1, +0.10 eV at 0 and +0.04 eV at −1. The results include those changes, while the structures and the relaxation that follows a capture are the first cell's. Any other charge takes the change of the nearest one that was repeated. Counting from the valence-band top, the first cell alone gave (+1/−1) at 3.41 eV.", "The level (+1/−1) takes more than one electron at once (negative U), and there the charge 0 lies 0.46 eV higher.", "At a charge of +1, it has 4 O at 1.57 Å, where Hf had 6 O at 2.09 Å (of which 2 O are now 2.75 to 2.91 Å away), and lies 0.7 Å off the site, and 2 O atoms have moved 0.6 to 0.7 Å towards the defect's site. At a charge of −1, it has 3 O at 1.68 to 1.71 Å, where Hf had 6 O at 2.09 Å (of which 3 O are now 2.61 to 2.73 Å away), and lies 0.5 Å off the site.", "These energies put the crystal 53 meV per atom above its competing phases of other formulas, so it is taken as level with them, which narrows the chemical potentials' range or fixes them.", "Of that relaxation, 0.35 eV is the correction for the cell's size, mostly for the ions' polarisation beyond it. The motion and its forces are only those within the cell. By the forces that set off that motion, the phonons' mean energy is 75 meV, and so the Huang–Rhys factor is 18. That makes the band 0.75 eV wide at half its height in the cold, and 0.79 eV at 300 K. The two states' parabolas cross 0.46 eV up, which is the classical barrier to capture without light. Any error in HSE06's gap passes into these energies. That isn't among the levels above, since the state at a charge of 0 misses being stable by 0.46 eV where it comes nearest. Stiff modes rule the phonons' mean energy, so the Huang–Rhys factor is a lower bound. The hole is taken from its band's edge, though by this method it first traps itself in this crystal, by 0.34 eV, which would lower the zero-phonon line by as much. In our tests of an earlier version of this method in GaN, emission peaks were 0.15 to 0.9 eV too low, or 4 to 26% of its gap.", "O₂ is taken as no richer than at 1000 K and 1 bar, and all else is at 0 K. With the Fermi level less than 0.20 eV above the valence-band top its energy is below zero, so it would form until it had pushed the Fermi level back. No growth is in equilibrium with so unstable a crystal. ", "HSE06 often makes so wide a gap too narrow, by a few tenths of an eV or, in the widest, by over 2 eV, so levels may lie further from one edge or both than is given, and one just inside the true gap may be missed. The edges' error also passes into the formation energies of charged states, and of those with a shallow or localised carrier.", "The chemical potentials rest on energies at 0 K in r²SCAN, by our DFT code, of the elements, the host and any competing phases, each relaxed within its symmetry and searched for lower magnetic states in small cells. Those phases were picked from lists of known and predicted crystals by earlier calculations and learned potentials' estimates, so one may have been missed. Unmeasured cells that seem to be only the host with a little of the guest weren't counted."], "on HSE06": ["Our DFT code then relaxed the perfect cell and three of the defect's structures in HSE06, on the same lattice. The perfect cell's atoms moved by up to 0.01 Å, which gained 0.09 eV, and the defect's structures were given the same moves beforehand. The valence-band top and the gap of 5.36 eV are HSE06's by our DFT code for the crystal's own cell, whose atoms were relaxed likewise, but on a k-mesh and with its symmetry kept. That widened the gap by 0.06 eV.", "At each structure's end our DFT code searched for a lower electronic state, with the net spin free. The atoms were held in that search, so it can miss a state that is lower only once they have moved. For the states that count it found none more than 0.03 eV lower.", "With r²SCAN, VASP also relaxed the states that are stable or nearly so in a larger supercell, of 144 atoms whose images lie 13.7 Å apart, and corrected them likewise. That changed their energies by +0.07 eV at +1, +0.10 eV at 0 and +0.04 eV at −1. HSE06 wasn't run in that cell, and its energies at those charges are given the same changes. Any other charge takes the change of the nearest one that was repeated.", "As the Fermi level rises through the gap, the defect's charge goes from +1 to −1. (+1/−1) lies 3.54 eV above the valence-band top and 1.82 eV below the conduction-band bottom. It takes more than one electron at once (negative U), and there the charge 0 lies 0.65 eV higher.", "Counting from the valence-band top, the study from r²SCAN's energies, in HSE06's gap of 5.30 eV on r²SCAN's structure, has (+1/−1) at 3.39 eV.", "At a charge of −1, it has 3 O at 1.67 Å, where Hf had 6 O at 2.10 Å (of which 3 O are now 2.66 to 2.75 Å away), and lies 0.6 Å off the site.", "The defect's own relaxation in HSE06 gained 0.04 eV at +1, 0.01 eV at 0 and 0.03 eV at −1.", "HSE06 often makes so wide a gap too narrow, by a few tenths of an eV or, in the widest, by over 2 eV, so levels may lie further from one edge or both than is given, and one just inside the true gap may be missed."], "on DD-RSH-CAM": ["Our DFT code then relaxed the perfect cell and three of the defect's structures in DD-RSH-CAM, on the same lattice. The perfect cell's atoms moved by up to 0.02 Å, which gained 0.13 eV, and the defect's structures were given the same moves beforehand. The valence-band top and the gap of 6.52 eV are DD-RSH-CAM's by our DFT code for the crystal's own cell, whose atoms were relaxed likewise, but on a k-mesh and with its symmetry kept. That widened the gap by 0.09 eV. DD-RSH-CAM's share of exact exchange falls from 100% at short range to 22% at long range, which is the inverse of the crystal's electronic permittivity, and is half way between at 0.3 Å. Where a band edge is made of d levels whose shell isn't full, DD-RSH-CAM's gap can be far too wide: by 1 to 3 eV in the monoxides from MnO to NiO (Liu et al., 2020, J. Phys.: Condens. Matter 32, 015502). In our tests it is 0.7 eV too wide in TiO₂, whose shell is empty, and in LiCoO₂, whose cobalt has no moment, it is 6.5 eV where HSE06 gives 4.2.", "At each structure's end our DFT code searched for a lower electronic state, with the net spin free. The atoms were held in that search, so it can miss a state that is lower only once they have moved. For the states that count it found none more than 0.03 eV lower.", "With r²SCAN, VASP also relaxed the states that are stable or nearly so in a larger supercell, of 144 atoms whose images lie 13.7 Å apart, and corrected them likewise. That changed their energies by +0.07 eV at +1, +0.10 eV at 0 and +0.04 eV at −1. DD-RSH-CAM wasn't run in that cell, and its energies at those charges are given the same changes. Any other charge takes the change of the nearest one that was repeated.", "As the Fermi level rises through the gap, the defect's charge goes from +1 to −1. (+1/−1) lies 4.40 eV above the valence-band top and 2.12 eV below the conduction-band bottom. It takes more than one electron at once (negative U), and there the charge 0 lies 0.71 eV higher.", "Counting from the valence-band top, the study from r²SCAN's energies, in HSE06's gap of 5.3 eV, has (+1/−1) at 3.39 eV. That puts (+1/−1) 1.91 eV below HSE06's conduction-band bottom.", "At a charge of +1, it has 4 O at 1.55 Å, where Hf had 6 O at 2.10 Å (of which 2 O are now 2.85 to 2.97 Å away), and lies 0.7 Å off the site, and 2 O atoms have moved 0.6 to 0.8 Å towards the defect's site. At a charge of −1, it has 3 O at 1.66 Å, where Hf had 6 O at 2.10 Å (of which 3 O are now 2.72 to 2.81 Å away), and lies 0.6 Å off the site.", "The defect's own relaxation in DD-RSH-CAM gained 0.14 eV at +1, 0.07 eV at 0 and 0.10 eV at −1."]}, "run_times": ["HSE06 single point, with a search for lower states, in our DFT code (72 atoms): 493 s on 8 vCPUs (AMD EPYC).", "HSE06 relaxation, with a search for lower states, in our DFT code, 4 runs (72 atoms): 308 to 1,893 s each on 8 vCPUs (AMD EPYC, Intel Xeon).", "HSE06 band edges of the host in our DFT code (6 atoms): 9 s on 16 vCPUs (AMD EPYC).", "HSE06 relaxation of the host's own cell in our DFT code (6 atoms): 38 s on 8 vCPUs (Intel Xeon).", "HSE06 band edges of the host in our DFT code (6 atoms): 15 s on 8 vCPUs (AMD EPYC).", "DD-RSH-CAM single point, with a search for lower states, in our DFT code (72 atoms): 762 s on 8 vCPUs (AMD EPYC).", "DD-RSH-CAM relaxation, with a search for lower states, in our DFT code, 4 runs (72 atoms): 475 to 2,187 s each on 8 vCPUs (AMD EPYC, Intel Xeon).", "DD-RSH-CAM band edges of the host in our DFT code (6 atoms): 15 s on 16 vCPUs (AMD EPYC).", "DD-RSH-CAM relaxation of the host's own cell in our DFT code (6 atoms): 37 s on 8 vCPUs (AMD EPYC).", "DD-RSH-CAM band edges of the host in our DFT code (6 atoms): 45 s on 8 vCPUs (Intel Xeon).", "HSE06 single point of a reference in our DFT code, 2 runs (2 to 4 atoms): 20 to 61 s each on 8 vCPUs (AMD EPYC).", "r²SCAN single point, with a search for lower states, in our DFT code, 3 runs (72 atoms): 51 to 75 s each on 8 vCPUs (AMD EPYC, Intel Xeon).", "r²SCAN single point of a reference in our DFT code, 2 runs (2 to 4 atoms): 3 to 7 s each on 8 vCPUs (AMD EPYC)."]}